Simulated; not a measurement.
{"property": "hyperfine couplings of a paramagnetic defect, as ESR and ENDOR would see them", "host": "wurtzite AlN", "formula": "AlN", "defect": "a vacancy of N next to an interstitial H", "symbol": "v_N–H_i", "charge": -1, "spin_S": "1/2", "method": "Every coupling is calculated by DFT, and not measured, in the plane-wave PAW program VASP 6.6.1 (a patched build), with the tensors as in Szász, Hornos, Marsman and Gali (Phys. Rev. B 88, 075202). Each is under its method's name: the screened hybrid HSE06; DD-PBE0, an unscreened hybrid with a share of 1/ε∞ = 0.236 of exact exchange (with ε∞ from r²SCAN in our DFT code); the meta-GGA r²SCAN; or the GGA PBEsol. With less exact exchange a trapped carrier tends to spread further. The cell has 160 sites, on r²SCAN's lattice from our DFT code, with the Γ point alone, a cutoff of 400 eV and the PAW files Al_GW, H and N. The starting structure and the spin came from an earlier search over sites, shapes and spins, in r²SCAN and HSE06 in our DFT code. HSE06 relaxed it at that spin, aiming at forces under 0.05 eV/Å. Each method was then made self-consistent at that one structure and spin, from HSE06's orbitals. To show the one k-point's error, which is probably smaller in the hybrids, PBEsol was also run on a 2×2×2 Monkhorst–Pack mesh. The contact term includes VASP's perturbative term for the core's polarisation at N, which VASP finds with a GGA's potential in every method. It leaves out the frozen core's polarisation at Al. The calculation is scalar-relativistic, with no spin–orbit coupling, and so has no g shift and no orbital term. It has no vibrations either. Nuclear spins, moments and abundances are from EasySpin's table, after Stone (IAEA INDC(NDS)-0658 and 0650).", "lab_check": "For nuclei other than transition-metal guests' own, the method passed its check against 73 measured couplings of 45 centres: HSE06's median error in a coupling's size was 7%, with 65 within 30%. DD-PBE0's was 7%, r²SCAN's 10% and PBEsol's 19%. HSE06's median error in 16 measured quadrupole couplings' sizes was 8%, and 58 of 71 centres had the point group of their source's model. Signs weren't checked, and many of the measured values were read from abstracts or from others' tables. Another 8 measured centres have no finished calculation.", "known_error": "In tests in HSE06 on a few centres, the largest coupling of the atom with the most spin changed by up to 7% in a cell twice as large (5 centres, in SiC, AlN, Si₃N₄ and HfO₂), by up to 3% with a higher cutoff and finer grids (9 centres), and by under 1% when relaxed further (10). In the first two of those tests, weaker couplings changed by up to 11% and 6%. All of those were at the Γ point. For five more centres in smaller cells of InGaZnO₄, In₂O₃ and ZnO, three of them at a mean-value point, the higher cutoff and finer grids changed none by over 4%. In narrower gaps the spin reaches further, and the errors are larger: for Se⁺ in Si, in PBEsol, 512 sites on a mesh changed the nearest Si's coupling by about 20%, and a weaker one by over a factor of two. Each PAW file was tested on a few small radicals or free ions, against all-electron X2C in PySCF in the same functional, with the coupling's operator by our own code. Each isotope below has VASP's error in a for the worst test with s-like spin, and for the worst with pure p or d spin, whose a comes from polarisation alone, where there was such a test. Those errors are percentages of the all-electron HSE06 value, and a positive one lies on the side away from zero. With p or d spin, much of r²SCAN's and PBEsol's difference from HSE06 in a is this error in the core's treatment, so b and the atoms' spins compare the functionals more fairly. The field gradients weren't tested in that way. Quadrupole couplings of B, Zn, Ga, Ge and In may be somewhat off. Searching 61 defects again, with three times the random moves, found a lower state at 7 of their 183 stable charges (4%).", "definitions": "Couplings are for H = S·A·I, with the state's whole spin S, and include the sign of the isotope's magnetic moment. The isotropic part a is the contact term. The axial part b is half of the dipolar principal value of largest size, so an axial tensor has a + 2b along its axis and a − b across it. At g = 2, 28.0 MHz splits a line by 1 mT. Vzz is the electric field gradient's principal value of largest size, and η is |Vxx − Vyy|/|Vzz|. In the methods other than HSE06, b and Vzz are from the principal values whose axes lie nearest to HSE06's. An atom's spin is the net spin, in electrons, of all the space that is nearer to it than to any other atom, so a vacancy's is shared among its neighbours. The parts by angular momentum are those within its PAW sphere, which misses much of a diffuse orbital and can take in some of a neighbour's. Places are in Å from the defect's middle. They and the axes are in the Cartesian frame of the primitive cell below. A small v is a vacancy.", "notes": ["The quadrupole coupling of Al may be somewhat too small, through its PAW file."], "structure_in_HSE06": {"in_words": "One H lies between the sites, with 2 Al at 1.64 to 1.65 Å. A 4-fold site of N is empty, 1.85 Å from the H.", "atoms_as_element_x_y_z_spin": ["H -0.67 -0.38 0.52 0.04", "Al 0.57 -1.35 0.03 0.10", "Al -0.82 1.21 0.14 0.13", "Al 2.12 1.31 0.10 0.16", "Al 0.66 0.30 -2.40 0.18", "Al -2.35 -1.35 0.07 0.00", "N -2.48 0.44 -0.55 0.01", "N 0.71 -1.42 1.99 0.00", "N -0.91 -2.40 -0.57 0.02", "N -0.92 1.33 2.07 0.04", "N -2.43 -1.40 1.99 0.00", "Al 0.66 0.39 2.54 0.02"]}, "spin_on_all_atoms_by_element": {"HSE06": {"Al": 0.69, "H": 0.04, "N": 0.28}, "DD-PBE0": {"Al": 0.69, "H": 0.04, "N": 0.28}, "r²SCAN": {"Al": 0.68, "H": 0.04, "N": 0.28}, "PBEsol": {"Al": 0.68, "H": 0.03, "N": 0.29}, "PBEsol on the mesh": {"Al": 0.68, "H": 0.03, "N": 0.29}}, "isotopes": {"¹H": {"I": "1/2", "γ/2π_MHz/T": 42.577, "natural_abundance_percent": 99.9885, "tests_on_radicals": {"with s-like spin": {"all_electron_a_in_HSE06_MHz": 1440, "VASP's_error_percent": {"HSE06": 0, "r²SCAN": 1, "PBEsol": 0}}}}, "²⁷Al": {"I": "5/2", "γ/2π_MHz/T": 11.103, "Q_barn": 0.1466, "natural_abundance_percent": 100.0, "tests_on_radicals": {"with s-like spin": {"all_electron_a_in_HSE06_MHz": 640, "VASP's_error_percent": {"HSE06": -1, "r²SCAN": -5, "PBEsol": 0}}, "with pure p spin": {"all_electron_a_in_HSE06_MHz": -118, "VASP's_error_percent": {"HSE06": 4, "r²SCAN": 11, "PBEsol": -4}}, "VASP's_error_in_b_in_HSE06_percent": 0}}, "¹⁴N": {"I": "1", "γ/2π_MHz/T": 3.078, "Q_barn": 0.02044, "natural_abundance_percent": 99.632, "tests_on_radicals": {"with s-like spin": {"all_electron_a_in_HSE06_MHz": 127, "VASP's_error_percent": {"HSE06": 2, "r²SCAN": 13, "PBEsol": 5}}, "with pure p spin": {"all_electron_a_in_HSE06_MHz": 26.2, "VASP's_error_percent": {"HSE06": 6, "r²SCAN": 67, "PBEsol": 22}}, "VASP's_error_in_b_in_HSE06_percent": 3}}}, "about_the_shells": "No symmetry was imposed on the runs. The approximate point group has those of the crystal's operations that keep the nearby atoms within 0.07 Å (0.2 Å in a flexible network, if its bonds match), and the main spins and their couplings within 15%, in HSE06 or on a mesh if one was run. Spins and tensors are averaged over it, since the supercell and its k-point often have less symmetry than the defect. Where they split like nuclei by more than that, the group found is too low. A shell is the nuclei of one element that lie about as far from the defect's middle and whose principal values match within about 5% of the largest, by symmetry or by chance. Its values are their mean, and its place, neighbours and axis are those of one of them. Only the defect's own atoms, those with the most spin and the most strongly coupled are given, and none that lies nearly as close to the defect's image in the next cell. The values are for one frozen structure, whose spin can be gathered on fewer atoms than ESR finds. A real centre that hops or tunnels between like distortions shows their average, and one on another of the host's sites may differ.", "approximate_point_group": "C1", "shells": [{"nucleus": "¹H", "count": 1, "role": "the defect's own", "place_Å": "-0.67 -0.38 0.52", "from_the_nearest_atom_with_the_most_spin_Å": 3.28, "neighbours": "2 Al at 1.64 to 1.65 Å", "spin_on_each_atom": {"HSE06": 0.036, "DD-PBE0": 0.036, "r²SCAN": 0.035, "PBEsol": 0.034, "PBEsol on the mesh": 0.034}, "spin_in_its_sphere_in_HSE06": {"s": -0.001}, "isotropic_a_MHz": {"HSE06": -3.31, "DD-PBE0": -3.63, "r²SCAN": 1.77, "PBEsol": -5.45, "PBEsol on the mesh": -5.37}, "axial_b_MHz": {"HSE06": -2.94, "DD-PBE0": -2.94, "r²SCAN": -2.88, "PBEsol": -2.76, "PBEsol on the mesh": -2.76}, "principal_values_in_HSE06_MHz": [-9.19, -0.82, 0.08], "axis_of_b_in_HSE06": "0.70 -0.59 0.39"}, {"nucleus": "²⁷Al", "count": 1, "role": "the one with the most spin in HSE06", "place_Å": "0.66 0.30 -2.40", "neighbours": "3 N at 1.90 to 1.92 Å", "spin_on_each_atom": {"HSE06": 0.182, "DD-PBE0": 0.181, "r²SCAN": 0.183, "PBEsol": 0.171, "PBEsol on the mesh": 0.172}, "spin_in_its_sphere_in_HSE06": {"s": 0.028, "p": 0.04, "d": 0.006}, "isotropic_a_MHz": {"HSE06": 255, "DD-PBE0": 255, "r²SCAN": 264, "PBEsol": 238, "PBEsol on the mesh": 241}, "axial_b_MHz": {"HSE06": 17.6, "DD-PBE0": 17.5, "r²SCAN": 17.9, "PBEsol": 15.8, "PBEsol on the mesh": 15.7}, "principal_values_in_HSE06_MHz": [290, 239, 236], "axis_of_b_in_HSE06": "-0.10 -0.33 0.94", "quadrupole_coupling_eQVzz/h_MHz": {"HSE06": -3.32, "DD-PBE0": -3.32, "r²SCAN": -3.13, "PBEsol": -3.19, "PBEsol on the mesh": -3.33}, "η_in_HSE06": 0.52}, {"nucleus": "²⁷Al", "count": 1, "place_Å": "2.12 1.31 0.10", "from_the_nearest_atom_with_the_most_spin_Å": 3.07, "neighbours": "3 N at 1.90 to 1.94 Å", "spin_on_each_atom": {"HSE06": 0.162, "DD-PBE0": 0.162, "r²SCAN": 0.16, "PBEsol": 0.158, "PBEsol on the mesh": 0.157}, "spin_in_its_sphere_in_HSE06": {"s": 0.021, "p": 0.032, "d": 0.008}, "isotropic_a_MHz": {"HSE06": 199, "DD-PBE0": 199, "r²SCAN": 195, "PBEsol": 194, "PBEsol on the mesh": 200}, "axial_b_MHz": {"HSE06": 16.2, "DD-PBE0": 16.1, "r²SCAN": 16.7, "PBEsol": 14.3, "PBEsol on the mesh": 14.2}, "principal_values_in_HSE06_MHz": [231, 184, 180], "axis_of_b_in_HSE06": "0.99 0.12 -0.10", "quadrupole_coupling_eQVzz/h_MHz": {"HSE06": 3.87, "DD-PBE0": 3.86, "r²SCAN": 3.71, "PBEsol": 3.6, "PBEsol on the mesh": 3.52}, "η_in_HSE06": 0.62}, {"nucleus": "²⁷Al", "count": 2, "place_Å": "-0.82 1.21 0.14", "from_the_nearest_atom_with_the_most_spin_Å": 3.08, "neighbours": "1 H at 1.65 Å and 3 N at 1.94 to 1.96 Å", "spin_on_each_atom": {"HSE06": 0.118, "DD-PBE0": 0.118, "r²SCAN": 0.118, "PBEsol": 0.109, "PBEsol on the mesh": 0.109}, "spin_in_its_sphere_in_HSE06": {"s": 0.011, "p": 0.019, "d": 0.011}, "isotropic_a_MHz": {"HSE06": 97.1, "DD-PBE0": 97.1, "r²SCAN": 98.9, "PBEsol": 92.0, "PBEsol on the mesh": 92.8}, "axial_b_MHz": {"HSE06": 9.65, "DD-PBE0": 9.6, "r²SCAN": 10.1, "PBEsol": 8.37, "PBEsol on the mesh": 8.36}, "principal_values_in_HSE06_MHz": [116, 88.5, 86.5], "axis_of_b_in_HSE06": "0.99 0.03 0.17", "quadrupole_coupling_eQVzz/h_MHz": {"HSE06": 8.77, "DD-PBE0": 8.79, "r²SCAN": 8.23, "PBEsol": 8.76, "PBEsol on the mesh": 8.66}, "η_in_HSE06": 0.71}, {"nucleus": "¹⁴N", "count": 1, "place_Å": "0.67 -1.47 -3.09", "from_the_nearest_atom_with_the_most_spin_Å": 1.9, "neighbours": "4 Al at 1.87 to 1.90 Å", "spin_on_each_atom": {"HSE06": 0.058, "DD-PBE0": 0.058, "r²SCAN": 0.06, "PBEsol": 0.056, "PBEsol on the mesh": 0.056}, "spin_in_its_sphere_in_HSE06": {"s": 0.009, "p": 0.031}, "isotropic_a_MHz": {"HSE06": 25.8, "DD-PBE0": 25.7, "r²SCAN": 27.9, "PBEsol": 24.1, "PBEsol on the mesh": 24.7}, "core's_part_of_a_in_HSE06_MHz": -2.0, "axial_b_MHz": {"HSE06": 2.53, "DD-PBE0": 2.54, "r²SCAN": 2.66, "PBEsol": 2.38, "PBEsol on the mesh": 2.36}, "principal_values_in_HSE06_MHz": [30.9, 23.4, 23.1], "axis_of_b_in_HSE06": "-0.07 0.55 0.83", "quadrupole_coupling_eQVzz/h_MHz": {"HSE06": -0.14, "DD-PBE0": -0.14, "r²SCAN": -0.13, "PBEsol": -0.1, "PBEsol on the mesh": -0.14}, "η_in_HSE06": 0.64}, {"nucleus": "¹⁴N", "count": 1, "place_Å": "2.25 1.29 2.02", "from_the_nearest_atom_with_the_most_spin_Å": 4.8, "neighbours": "4 Al at 1.87 to 1.92 Å", "spin_on_each_atom": {"HSE06": 0.048, "DD-PBE0": 0.048, "r²SCAN": 0.05, "PBEsol": 0.048, "PBEsol on the mesh": 0.048}, "spin_in_its_sphere_in_HSE06": {"s": 0.008, "p": 0.024}, "isotropic_a_MHz": {"HSE06": 23.1, "DD-PBE0": 23.1, "r²SCAN": 25.0, "PBEsol": 22.3, "PBEsol on the mesh": 21.7}, "core's_part_of_a_in_HSE06_MHz": -1.45, "axial_b_MHz": {"HSE06": 1.95, "DD-PBE0": 1.96, "r²SCAN": 2.05, "PBEsol": 1.82, "PBEsol on the mesh": 1.87}, "principal_values_in_HSE06_MHz": [27.0, 21.2, 21.0], "axis_of_b_in_HSE06": "0.63 0.12 0.77", "quadrupole_coupling_eQVzz/h_MHz": {"HSE06": -0.14, "DD-PBE0": -0.14, "r²SCAN": -0.14, "PBEsol": -0.15, "PBEsol on the mesh": -0.12}, "η_in_HSE06": 0.76}, {"nucleus": "²⁷Al", "count": 1, "place_Å": "0.67 -1.43 -4.95", "from_the_nearest_atom_with_the_most_spin_Å": 3.08, "neighbours": "4 N at 1.87 to 1.89 Å", "spin_on_each_atom": {"HSE06": 0.009, "DD-PBE0": 0.009, "r²SCAN": 0.01, "PBEsol": 0.01, "PBEsol on the mesh": 0.01}, "spin_in_its_sphere_in_HSE06": {"s": 0.002, "p": 0.004, "d": 0.001}, "isotropic_a_MHz": {"HSE06": 20.0, "DD-PBE0": 20.1, "r²SCAN": 22.0, "PBEsol": 20.9, "PBEsol on the mesh": 23.5}, "axial_b_MHz": {"HSE06": 1.73, "DD-PBE0": 1.73, "r²SCAN": 1.84, "PBEsol": 1.74, "PBEsol on the mesh": 1.68}, "principal_values_in_HSE06_MHz": [23.5, 18.4, 18.2], "axis_of_b_in_HSE06": "0.02 -0.32 0.95", "quadrupole_coupling_eQVzz/h_MHz": {"HSE06": 0.92, "DD-PBE0": 0.91, "r²SCAN": 0.9, "PBEsol": 0.96, "PBEsol on the mesh": 0.82}, "η_in_HSE06": 0.06}, {"nucleus": "¹⁴N", "count": 1, "place_Å": "-0.92 1.33 2.07", "from_the_nearest_atom_with_the_most_spin_Å": 4.85, "neighbours": "4 Al at 1.85 to 1.94 Å", "spin_on_each_atom": {"HSE06": 0.037, "DD-PBE0": 0.037, "r²SCAN": 0.039, "PBEsol": 0.037, "PBEsol on the mesh": 0.037}, "spin_in_its_sphere_in_HSE06": {"s": 0.005, "p": 0.018}, "isotropic_a_MHz": {"HSE06": 16.1, "DD-PBE0": 16.1, "r²SCAN": 17.6, "PBEsol": 15.4, "PBEsol on the mesh": 15.2}, "core's_part_of_a_in_HSE06_MHz": -1.13, "axial_b_MHz": {"HSE06": 1.49, "DD-PBE0": 1.49, "r²SCAN": 1.57, "PBEsol": 1.41, "PBEsol on the mesh": 1.42}, "principal_values_in_HSE06_MHz": [19.1, 14.7, 14.6], "axis_of_b_in_HSE06": "-0.64 0.12 0.76", "quadrupole_coupling_eQVzz/h_MHz": {"HSE06": -0.31, "DD-PBE0": -0.31, "r²SCAN": -0.32, "PBEsol": -0.29, "PBEsol on the mesh": -0.31}, "η_in_HSE06": 0.31}], "agreement_between_methods": {"about": "Each is against HSE06. The overlap is 1 − Σ|s − s′|/Σ(|s| + |s′|) over all atoms, and is 1 where their spins are the same. The counts and the mean are over the shells above that have a principal value of 5 MHz or more in HSE06, and the mean is of the changes' sizes, in the principal value whose axis lies nearest to that of HSE06's largest. DD-PBE0 has nearly HSE06's share of exact exchange in this host, so their agreement is little test.", "DD-PBE0": {"overlap_of_the_atoms'_spins": 1.0, "shells_with_the_same_sign_of_a": "8 of 8", "same_strongest_shell": true, "mean_change_in_the_largest_principal_value_percent": 1}, "r²SCAN": {"overlap_of_the_atoms'_spins": 0.99, "shells_with_the_same_sign_of_a": "7 of 8", "same_strongest_shell": true, "mean_change_in_the_largest_principal_value_percent": 12}, "PBEsol": {"overlap_of_the_atoms'_spins": 0.96, "shells_with_the_same_sign_of_a": "8 of 8", "same_strongest_shell": true, "mean_change_in_the_largest_principal_value_percent": 7}}, "host_crystal": {"space_group": "P6_3mc", "primitive_cell_Å": ["3.1071 0.0000 0.0000", "-1.5536 2.6908 0.0000", "0.0000 0.0000 4.9789"], "supercell_matrix": [[-4, 0, 0], [1, -2, 2], [2, 5, 0]], "nearest_image_Å": 12.4}, "run_times": ["a rough start in PBEsol or PBEsol+U, an HSE06 relaxation, and the couplings in HSE06 and then in the three other methods, and in PBEsol on a mesh, in VASP (160 atoms): 2,308 s on 16 vCPUs (AMD EPYC)."]}